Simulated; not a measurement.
{"formula": "HfAu3", "space_group": "Pmmn", "property": "phonon spectrum", "method": {"name": "harmonic phonons by finite displacements in r²SCAN", "program": "The DFT code for the forces and phonopy 4.13 for the interpolation, with our own scripts for the force constants and sums", "known_error": "In our tests on crystals that r²SCAN makes metals without moments, the entropy at 298 K was typically 2% from the measured one and at worst 13% too low (13 crystals), the highest optical frequency at Γ, without any longitudinal shift, typically 4% and at worst 14% (14), and the zone's boundary wasn't tested."}, "notes": ["The force constants are from frozen waves at 10 distinct wavevectors, on a superlattice that is at least 12 Å across.", "The electrons are smeared by 0.15 eV, which weakens any anomaly that comes from the Fermi surface.", "The sums over the modes are given whether or not the crystal survives to each temperature, and leave out anharmonicity, thermal expansion and the electrons' part.", "The k-points can move a metal's low modes far: in our tests a denser mesh raised one by half in one metal, and made a large imaginary one real in another.", "An instability that the Fermi surface causes between the calculated wavevectors could be missed, as could a weak one to a uniform strain.", "The Debye temperature is that of a Debye spectrum with the same mean frequency, and can lie far from the usual one, which rests on the sound waves.", "The dispersion's lines are in the reciprocal axes of the conventional cell, and run from Γ up to the wave that doubles the primitive cell. A point with * is interpolated, which is least sure for the lowest branches, and can make a real mode imaginary.", "Wavevectors q are in the reciprocal axes of the conventional cell.", "The values leave out spin–orbit coupling."], "structure": {"origin_choice": 2, "cell": {"a": 4.825, "b": 6.06, "c": 4.915}, "sites": [["Hf", "2a", 0.25, 0.25, 0.1605], ["Au", "2b", 0.25, 0.75, 0.1558], ["Au", "4e", 0.25, 0.5021, 0.6633]], "relaxed_in": "r²SCAN", "starting_structure": "a calculated one from the Materials Project"}, "values": {"has_imaginary_modes": false, "highest_frequency_cm-1": 158, "optical_frequencies_at_gamma_cm-1": [52, 67, 69, 73, 83, 90, 92, 95, 96, 99, 102, 108, 111, 112, 117, 121, 121, 124, 140, 147, 156], "frequencies_at_zone_boundary_cm-1": {"q = (0, 0, 1/2)": [40, 48, 50, 55, 59, 61, 72, 72, 74, 78, 82, 90, 100, 108, 115, 117, 118, 123, 125, 133, 134, 134, 138, 143], "q = (0, 1/2, 0)": [41, 41, 52, 52, 71, 71, 79, 79, 86, 86, 89, 89, 100, 100, 105, 105, 117, 117, 127, 127, 138, 138, 146, 146], "q = (1/2, 0, 0)": [42, 42, 52, 52, 69, 69, 69, 69, 91, 91, 91, 91, 106, 106, 108, 108, 114, 114, 122, 122, 131, 131, 155, 155], "q = (0, 1/2, 1/2)": [46, 46, 60, 60, 62, 62, 67, 67, 75, 75, 90, 90, 118, 118, 124, 124, 124, 124, 128, 128, 130, 130, 134, 134], "q = (1/2, 1/2, 0)": [55, 55, 68, 68, 70, 70, 74, 74, 79, 79, 85, 85, 104, 104, 112, 112, 113, 113, 124, 124, 137, 137, 149, 149], "q = (1/2, 0, 1/2)": [58, 58, 62, 62, 66, 66, 74, 74, 77, 77, 80, 80, 82, 82, 97, 97, 125, 125, 138, 138, 139, 139, 146, 146], "q = (1/2, 1/2, 1/2)": [61, 61, 67, 67, 67, 67, 76, 76, 81, 81, 83, 83, 88, 88, 101, 101, 132, 132, 136, 136, 139, 139, 144, 144]}, "dispersion_cm-1": {"(ζ, 0, 0)": {"ζ = 0": [0, 0, 0, 52, 67, 69, 73, 83, 90, 92, 95, 96, 99, 102, 108, 111, 112, 117, 121, 121, 124, 140, 147, 156], "ζ = 1/8*": [14, 14, 33, 52, 66, 69, 71, 83, 90, 92, 93, 95, 97, 105, 106, 108, 114, 119, 120, 123, 125, 141, 146, 156], "ζ = 1/4*": [26, 28, 51, 60, 64, 67, 69, 84, 84, 87, 92, 96, 99, 102, 104, 111, 116, 117, 122, 123, 130, 140, 146, 158], "ζ = 3/8*": [35, 40, 47, 60, 65, 66, 76, 77, 87, 87, 90, 97, 100, 101, 105, 111, 113, 118, 123, 124, 132, 132, 151, 157], "ζ = 1/2": [42, 42, 52, 52, 69, 69, 69, 69, 91, 91, 91, 91, 106, 106, 108, 108, 114, 114, 122, 122, 131, 131, 155, 155]}, "(0, ζ, 0)": {"ζ = 0": [0, 0, 0, 52, 67, 69, 73, 83, 90, 92, 95, 96, 99, 102, 108, 111, 112, 117, 121, 121, 124, 140, 147, 156], "ζ = 1/8*": [11, 13, 23, 55, 63, 70, 76, 84, 84, 94, 96, 97, 98, 101, 108, 111, 113, 115, 117, 124, 128, 139, 147, 155], "ζ = 1/4*": [22, 27, 44, 57, 61, 72, 76, 81, 85, 91, 95, 97, 99, 99, 105, 111, 111, 117, 117, 129, 132, 138, 145, 153], "ζ = 3/8*": [32, 40, 49, 60, 64, 68, 79, 83, 85, 85, 92, 94, 99, 100, 101, 108, 115, 117, 122, 131, 133, 142, 142, 150], "ζ = 1/2": [41, 41, 52, 52, 71, 71, 79, 79, 86, 86, 89, 89, 100, 100, 105, 105, 117, 117, 127, 127, 138, 138, 146, 146]}, "(0, 0, ζ)": {"ζ = 0": [0, 0, 0, 52, 67, 69, 73, 83, 90, 92, 95, 96, 99, 102, 108, 111, 112, 117, 121, 121, 124, 140, 147, 156], "ζ = 1/8*": [15, 16, 32, 54, 68, 73, 74, 79, 84, 85, 87, 92, 101, 105, 107, 108, 117, 121, 122, 124, 128, 138, 146, 154], "ζ = 1/4*": [28, 32, 59, 62, 67, 68, 70, 74, 77, 77, 85, 85, 92, 100, 114, 116, 116, 122, 129, 129, 132, 135, 144, 148], "ζ = 3/8*": [40, 45, 49, 55, 66, 67, 68, 72, 77, 78, 83, 89, 94, 99, 115, 117, 121, 124, 127, 131, 133, 138, 139, 142], "ζ = 1/2": [40, 48, 50, 55, 59, 61, 72, 72, 74, 78, 82, 90, 100, 108, 115, 117, 118, 123, 125, 133, 134, 134, 138, 143]}}, "density_of_states": {"bin_width_cm-1": 10, "percent_of_modes": [0, 0, 1, 2, 4, 6, 11, 11, 12, 8, 9, 8, 7, 13, 7, 2]}, "mean_frequency_cm-1": 96, "mean_frequency_by_element_cm-1": {"Hf": 106, "Au": 92}, "debye_temperature_of_the_mean_frequency_K": 184, "widest_gap_cm-1": 0, "zero_point_energy_meV_per_atom": 17.8, "vibrational_free_energy_meV_per_atom": {"50 K": 16, "100 K": 9, "200 K": -21, "298 K": -64, "600 K": -237, "1000 K": -528}, "vibrational_entropy_J_per_K_mol_atoms": {"50 K": 8.1, "100 K": 20.5, "200 K": 36.3, "298 K": 46.0, "600 K": 63.3, "1000 K": 76.0}, "isochoric_heat_capacity_J_per_K_mol_atoms": {"50 K": 13.9, "100 K": 21.1, "200 K": 23.9, "298 K": 24.5, "600 K": 24.8, "1000 K": 24.9}, "isochoric_specific_heat_at_298_K_J_per_g_K": 0.127, "mean_on_site_force_constant_N_per_m": {"Hf": 128, "Au": 111}, "rms_displacement_along_one_axis_at_298_K_Å": {"Hf": 0.076, "Au": 0.083}, "rms_displacement_along_one_axis_at_0_K_Å": {"Hf": 0.032, "Au": 0.033}, "rms_displacement_by_axis_at_298_K_Å": {"Hf": {"a": 0.073, "b": 0.08, "c": 0.076}, "Au": {"a": 0.08, "b": 0.091, "c": 0.077}}}, "ground_state": {"method": "r²SCAN", "program": "dft", "energy_above_hull_meV_per_atom": 0, "magnetic_order": "none"}, "notes_on_the_results": {"notes": ["The zone's boundary is listed only where a wave doubles the cell. The softest mode there has 75% of its kinetic energy on Au and 25% on Hf.", "The spectrum has no gap wider than 6 cm⁻¹."]}, "run_times": {"this_property": ["r²SCAN single point (8 atoms, 768 k-points): 23 s on 4 vCPUs (AMD EPYC).", "r²SCAN single point, 47 runs: from 27 s (8 atoms, 768 k-points) to 4.3 min (32 atoms, 192 k-points) on 16 vCPUs, summing to 74 min.", "phonopy, phonon spectrum and thermal properties from given force constants (8 atoms): 2 s on 4 vCPUs (AMD EPYC).", "phonopy, phonon density of states from given force constants (8 atoms): 2 s on 4 vCPUs (AMD EPYC).", "phonopy, phonon dispersion from given force constants (8 atoms): 2 s on 4 vCPUs (AMD EPYC).", "Together these used 20 vCPU-hours."]}}